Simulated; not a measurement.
{"formula": "Sr2CdBiSb", "space_group": "Cmc2_1", "property": "Mössbauer parameters", "of": {"nucleus": "121Sb"}, "method": {"name": "r²SCAN+rVV10", "program": "dft", "known_error": "In our tests its isomer shifts missed 16 measured ones by 0.5 mm/s on average, and its quadrupole couplings missed 83 measured ones of various elements, three of them Sb's, by 10% in the median."}, "notes": ["The parameters are for atoms at rest. Velocities are for the γ ray of 37.13 keV. The coupling is eQVzz, for the ground level's tabulated quadrupole moment Q of −543 mb (Stone, IAEA, INDC(NDS)-0833, 2021).", "The isomer shift is against InSb, from the density at the nucleus by a straight line that is fitted to the measured shifts of 16 sites. In our tests that line put InSb itself at +0.47 mm/s, and not at zero. How well it ranks similar crystals hasn't been tested.", "Spin–orbit coupling is left out, which can move the gradients at and beside Bi and Sb. In our tests it moved some heavy elements' by next to nothing, and Bi's in Bi₂Se₃ by over half.", "The remaining notes are on the crystal's structure and ground state.", "The ground state's two gaps alone don't show whether spin–orbit coupling has inverted the bands.", "Without spin–orbit coupling, the gap in r²SCAN+rVV10 of a compound of Pb, Bi or Po can be far wider than the real one, as it is in PbTe and Bi₂Te₃.", "With spin–orbit coupling a gap in r²SCAN+rVV10 is usually too narrow, unless the bands are inverted, so it needn't be nearer the real one than the gap without."], "values": {"sites": {"Sb": {"isomer_shift_mm_per_s": 1.0, "quadrupole_coupling_mm_per_s": -7.35, "Vzz_1e21_V_per_m2": 16.8, "asymmetry": 0.77, "Vzz_axis": "at 40° to its shortest bond (to Cd)"}}}, "structure": {"cell": {"a": 4.819, "b": 18.21, "c": 7.729}, "sites": [["Sr", "4a", 0, 0.0232, 0], ["Sr", "4a", 0, 0.1988, 0.3156], ["Cd", "4a", 0, 0.4064, 0.1618], ["Bi", "4a", 0, 0.1745, 0.7649], ["Sb", "4a", 0, 0.4343, 0.7841]], "relaxed_in": "r²SCAN+rVV10", "starting_structure": "a calculated one from the Open Quantum Materials Database"}, "ground_state": {"method": "r²SCAN+rVV10", "program": "dft", "energy_above_hull_meV_per_atom": 0, "magnetic_order": "none"}, "notes_on_the_results": {"notes": ["By Löwdin's projections, Sb's valence shell holds 1.53 s and 4.12 p electrons, of which the p orbital along the axis of Vzz holds 1.32 electrons, and the two across it 1.40 each on average. These counts move charge from anions to cations, so they compare only between sites with like neighbours, and to about 0.03 electron. In our tests an imbalance of under 0.2 electron followed the gradient poorly. In a few test crystals an s electron was worth about −19 mm/s of shift, and a p electron +1."]}, "run_times": {"this_property": ["r²SCAN+rVV10 single point with electric field gradients (10 atoms, 144 k-points): 25 s on 4 vCPUs (AMD EPYC).", "r²SCAN+rVV10 single point (10 atoms, 144 k-points): 33 s on 4 vCPUs (AMD EPYC).", "Together these used 3.9 vCPU-minutes."]}}